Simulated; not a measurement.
{"formula": "SrZnB2O5", "space_group": "C2", "property": "electric field gradients and quadrupole couplings", "method": {"name": "r²SCAN", "program": "dft", "known_error": "In our tests on 74 crystals, 83 quadrupole couplings of various elements lay typically 10% from the measured ones, and within 25% four times in five, though small ones can be far off."}, "notes": ["The gradients are for atoms at rest. Vzz is the tensor's principal value of largest size. A coupling is the size of eQVzz/h, for the isotope's tabulated quadrupole moment Q (Stone, IAEA, INDC(NDS)-0833, 2021). A site's number counts its element's sites in the structure's order.", "The remaining notes are on the crystal's structure and ground state.", "The gap in r²SCAN is typically 20 to 30% too narrow, by our tests."], "structure": {"cell": {"a": 6.214, "b": 9.062, "c": 3.816, "beta": 98.05}, "sites": [["Sr", "2a", 0, 0, 0], ["Zn", "2b", 0, 0.4157, 0.5], ["B", "4c", 0.1789, 0.7046, 0.3702], ["O", "2b", 0, 0.7716, 0.5], ["O", "4c", 0.1991, 0.2922, 0.8123], ["O", "4c", 0.226, 0.5591, 0.4235]], "relaxed_in": "r²SCAN", "starting_structure": "a calculated one, made by putting other elements into a structure from the Materials Project or the Crystallography Open Database and relaxing it with the learned potential PET-OMat"}, "values": {"sites": {"Sr": {"Vzz_1e21_V_per_m2": 5.04, "asymmetry": 0.73, "isotope": "87Sr", "quadrupole_coupling_size_MHz": 37.2, "highest_NQR_line_MHz": 5.92}, "Zn": {"Vzz_1e21_V_per_m2": 10.7, "asymmetry": 0.16, "isotope": "67Zn", "quadrupole_coupling_size_MHz": 31.7, "highest_NQR_line_MHz": 9.46}, "B": {"Vzz_1e21_V_per_m2": 2.7, "asymmetry": 0.42, "Vzz_axis": "at 88° to its shortest bond (to O)", "isotope": "11B", "quadrupole_coupling_size_MHz": 2.65, "highest_NQR_line_MHz": 1.36}, "O1": {"Vzz_1e21_V_per_m2": 8.44, "asymmetry": 0.18, "isotope": "17O", "quadrupole_coupling_size_MHz": 5.23, "highest_NQR_line_MHz": 1.56}, "O2": {"Vzz_1e21_V_per_m2": -8.03, "asymmetry": 0.48, "isotope": "17O", "quadrupole_coupling_size_MHz": 4.97, "highest_NQR_line_MHz": 1.43}, "O3": {"Vzz_1e21_V_per_m2": -5.42, "asymmetry": 0.79, "isotope": "17O", "quadrupole_coupling_size_MHz": 3.36, "highest_NQR_line_MHz": 0.918}}}, "ground_state": {"method": "r²SCAN", "program": "dft", "energy_above_hull_meV_per_atom": 23, "magnetic_order": "none"}, "notes_on_the_results": {"notes": ["By Löwdin's projections, B's p orbital along the axis of Vzz holds 0.54 electrons, and the two across it 0.64 each on average. These counts move charge from anions to cations, so they compare only between sites with like neighbours, and to about 0.03 electron. In our tests an imbalance of under 0.2 electron followed the gradient poorly."]}, "run_times": {"this_property": ["r²SCAN single point with electric field gradients (9 atoms, 360 k-points): 22 s on 4 vCPUs (AMD EPYC).", "r²SCAN single point (9 atoms, 360 k-points): 24 s on 4 vCPUs (AMD EPYC).", "Together these used 3.1 vCPU-minutes."]}}